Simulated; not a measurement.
{"formula": "SrNH", "space_group": "Pnma", "property": "point defect", "of": {"defect": "interstitial H"}, "method": {"name": "HSE06 supercell at one k-point, with the atoms held where r²SCAN left them after a search in PBEsol, and corrected for its size", "program": "VASP 6.6.1, with our DFT code for the band gap and the permittivities, and pydefect 0.10.1 for the correction", "known_error": "Hydrogen's levels were 0.09 eV from measured ones on average in eight semiconductors, though in wide gaps it came out deep where a shallow state is also seen."}, "notes": ["Charges from +1 to −1 were calculated, in a supercell of 72 atoms whose images lie 10.2 Å apart. There, at one mean-value k-point, away from Γ, VASP relaxed ten defect structures with PBEsol, and then, with r²SCAN, the best at each charge that the defect held. A relaxation stops, often at its first step in the second functional, once it is predicted to gain under 4 meV more in the first or 8 meV in the second, and that gain is counted. One that runs out of steps may have up to 50 meV left. The size correction (after Kumagai and Oba) uses a static permittivity of 18 to 45 by axis.", "Only its likeliest places were calculated, so a lower one may have been missed. Only the nearest neighbours are listed, so longer bonds may be left out.", "The remaining notes are on the crystal's structure and ground state.", "The gap in r²SCAN is typically 20 to 30% too narrow, by our tests."], "caution": "Some of these results are doubtful; see the notes after them.", "structure": {"cell": {"a": 7.535, "b": 3.945, "c": 5.6}, "sites": [["Sr", "4c", 0.1472, 0.25, 0.1918], ["N", "4c", 0.1156, 0.25, 0.7371], ["H", "4c", 0.018, 0.25, 0.6084]], "relaxed_in": "r²SCAN", "starting_structure": "a calculated one from the Materials Project"}, "values": {"host_band_gap_eV": 3.17, "stable_charges": null, "transition_levels": [{"charges": "+1/-1", "above_valence_band_eV": null, "below_conduction_band_eV": null}]}, "ground_state": {"method": "r²SCAN", "program": "our DFT code", "energy_above_hull_meV_per_atom": 0, "magnetic_order": "none"}, "notes_on_the_results": {"notes": ["VASP then ran HSE06 on two of the defect's structures and on the perfect cell, with the atoms held. Those are the states that were stable in r²SCAN or might become so, and the hybrid hasn't tested any other charge. The valence-band top is the perfect cell's highest level, moved by r²SCAN's step from its k-point to the true top, and the gap of 3.2 eV is HSE06's by our DFT code.", "As the Fermi level rises through the gap, the defect's charge seems to go from +1 to −1. (+1/−1) isn't settled: at a charge of 0, the search for a trapped electron found only one that has at most a quarter of its orbital on any one atom, and whose depth this method can't give. Whatever that state's energy, the charges +1 and −1 cross 2.29 eV above the valence-band top and 0.89 eV below the conduction-band bottom, so the donor level is at least that deep. The charge of −1 may not be stable at all, since the state at a charge of 0 may lie lower.", "Counting from the valence-band top, the study from r²SCAN's energies, in the same gap, has (+1/−1) unsettled at 2.22 eV.", "At a charge of +1, it has 1 N at 1.03 Å, and one H atom has moved 0.7 Å away from it. At a charge of −1, it has 3 H at 1.47 to 1.67 Å and 1 Sr at 2.27 Å, and 2 H atoms have moved 0.8 Å towards it.", "HSE06 often makes so wide a gap too narrow, by a few tenths of an eV or, in the widest, by over 2 eV, so levels may lie further from one edge or both than is given, and one just inside the true gap may be missed.", "The remaining notes are on the crystal's structure and ground state.", "Learned potentials relaxed some other structures of this formula and put them higher, and DFT didn't calculate them, so one may still be lower."]}, "run_times": {"this_property": ["Our DFT code, r²SCAN single point (12 atoms, 48 k-points): 6 s on 4 vCPUs (Intel Xeon).", "Our DFT code, HSE06 single point with band energies (12 atoms, 64 k-points, bands at 1 k-point): 32 s on 16 vCPUs (AMD EPYC).", "Our DFT code, r²SCAN single point with band energies (12 atoms, 108 k-points, bands at 4 k-points): 8 s on 4 vCPUs (Intel Xeon).", "Our DFT code, r²SCAN DFPT Γ-point phonons, permittivity and Born charges with their ground state (12 atoms, 96 k-points, further k-points of its own for the field's response): 24 s on 16 vCPUs (AMD EPYC).", "pydefect, finite-size charge corrections, 23 runs: 1 to 5 s each on 4 vCPUs, summing to 70 s.", "Its runs, timed or not, include those on the perfect crystal, and the semilocal search for the defect's structures."]}}